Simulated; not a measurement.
{"material": "amorphous Ge₃₀Sb₁₈Te₅₂", "nominal_atomic_percent": {"Ge": 30.0, "Sb": 18.0, "Te": 52.0}, "how_its_cells_were_made": "A learned potential (a NEP) cooled 6 melts of about 100 atoms (starting temperature 1200 K) at 0.7 to 2.1 K/ps, under 0.3 GPa, and another, PET-MAD, annealed them. VASP, in r²SCAN+rVV10 without spin, then relaxed each glass's atoms and volume at 0 K. The melts were cooled under a load, which was chosen to bring six trial glasses near their measured densities. So fast a quench leaves more disorder than a real glass has, and the composition may really crystallise or unmix.", "cell": "Number 3 of 6. One cell's values scatter about the glass's.", "atoms_in_the_cell": {"Ge": 30, "Sb": 18, "Te": 52}, "structure": {"method": "A learned potential's quench, last relaxed in r²SCAN+rVV10 by our DFT code.", "cubic_cell_side_angstrom": 14.828, "positions_angstrom": {"Ge": [[4.63, 12.57, 0.55], [1.33, 8.77, 12.52], [4.91, 13.25, 4.06], [0.1, 2.99, 6.6], [13.06, 14.62, 5.13], [11.46, 0.92, 8.14], [3.98, 14.44, 2.08], [13.6, 10.46, 9.26], [3.22, 10.54, 1.15], [7.14, 11.9, 0.66], [5.71, 6.76, 14.34], [3.8, 8.18, 0.25], [12.5, 10.99, 5.91], [9.6, 13.17, 11.21], [10.24, 9.97, 8.22], [12.38, 12.25, 8.04], [4.83, 5.77, 12.31], [11.43, 0.61, 13.49], [1.77, 1.58, 8.45], [7.67, 7.42, 6.8], [8.69, 3.56, 5.57], [8.83, 1.35, 8.64], [2.1, 0.66, 13.72], [11.45, 3.19, 13.75], [2.43, 5.0, 12.29], [11.24, 3.08, 4.92], [8.15, 3.57, 14.36], [11.7, 11.49, 13.83], [12.29, 8.85, 10.58], [4.35, 8.94, 4.96]], "Sb": [[5.25, 0.15, 10.78], [6.47, 11.36, 8.33], [8.82, 5.82, 11.18], [4.85, 7.88, 10.62], [14.06, 12.72, 13.16], [8.6, 0.61, 2.61], [13.13, 5.18, 10.42], [6.23, 0.34, 8.07], [7.52, 8.61, 13.7], [13.92, 8.53, 0.69], [3.27, 4.84, 4.99], [0.5, 1.33, 0.95], [3.03, 8.28, 7.18], [4.14, 13.64, 6.67], [5.11, 2.86, 7.24], [10.17, 5.97, 2.52], [14.14, 5.65, 3.44], [4.75, 2.26, 1.76]], "Te": [[2.91, 1.23, 5.88], [3.81, 2.62, 13.89], [6.81, 9.61, 5.41], [7.38, 12.71, 3.31], [2.08, 7.19, 10.38], [14.09, 3.24, 13.05], [7.13, 0.97, 0.21], [2.67, 14.13, 9.72], [6.69, 3.93, 11.92], [12.5, 3.44, 7.7], [11.54, 10.04, 1.16], [6.58, 4.98, 1.17], [3.14, 11.07, 3.89], [12.7, 5.7, 0.92], [13.17, 12.36, 3.8], [9.83, 12.78, 8.4], [13.58, 7.38, 12.32], [6.35, 12.36, 11.05], [1.76, 6.54, 14.51], [2.28, 3.72, 2.6], [10.75, 3.69, 11.11], [7.91, 3.84, 8.15], [0.67, 11.04, 0.57], [7.2, 9.35, 1.56], [8.46, 0.98, 11.2], [14.49, 9.57, 6.97], [0.02, 8.4, 3.35], [12.25, 14.24, 11.24], [4.04, 6.97, 3.31], [0.57, 11.2, 10.96], [9.63, 6.66, 13.73], [10.25, 9.78, 5.5], [7.71, 5.75, 4.54], [13.99, 2.03, 4.1], [11.71, 6.04, 4.9], [3.28, 13.19, 13.21], [6.87, 1.75, 4.54], [5.19, 6.52, 7.73], [7.9, 9.2, 9.38], [3.74, 10.56, 8.66], [10.55, 0.36, 5.61], [4.14, 9.73, 12.87], [3.5, 3.38, 9.48], [9.82, 13.39, 14.31], [11.31, 7.04, 9.02], [10.33, 3.11, 2.24], [1.47, 14.14, 2.68], [14.05, 14.26, 7.58], [0.8, 5.64, 6.24], [0.8, 1.15, 11.48], [12.98, 14.57, 0.65], [10.46, 10.31, 11.8]]}}, "density": {"method": "The volume that VASP's r²SCAN+rVV10 gave after the learned potential's quench.", "known_error": "It was about 4% under the measured density in 32 chalcogenide glasses and films.", "g_per_cm3": 5.61}, "thermal_conductivity": {"method": "Calculated by the harmonic theory of Allen and Feldman, in r²SCAN+rVV10 without spin, by our plane-wave PAW DFT code. That relaxed the cell's atoms again at its volume, to 0.003 eV/Å, and found its force constants by perturbation theory, at 300 eV and Γ. They were interpolated to 4×4×4 wavevectors. The long-ranged forces of the Born charges are left out in this cell, where the filled and empty levels at that k-point, which may be a defect's, lie within 0.5 eV, and the levels there are smeared by 0.05 eV. A mode's diffusivity sums its couplings to the others by the heat flux, and we gave that sum's delta function a Gaussian's standard deviation of 0.3 meV, which is four spacings of the lower half of the modes. The modes have Bose–Einstein statistics, and the structure is frozen at every temperature. Anharmonicity, the long free paths of sound waves, any electrons' heat and a film's interfaces are left out.", "known_error": "It usually reads low, and it failed its check on changes. For about 35 chalcogenide glasses and films at room temperature, it gave a median of about 0.75 of the measured value, and 0.6 to 1.15 for eight in ten. Most bulk selenides read about 0.7, as did Ge₂Sb₂Te₅, the best-measured film, while one laboratory's films and two Te-rich glasses mostly read high. It followed the changes among bulk Ge–Ga–Se glasses, but among like tellurides it did worse than assuming none. Other temperatures are unchecked, and many such glasses soften or crystallise below 600 K.", "at_300_k_w_per_m_k": 0.146, "along_x_y_and_z_at_300_k_w_per_m_k": [0.142, 0.158, 0.137], "by_temperature_w_per_m_k": {"100 K": 0.136, "150 K": 0.142, "200 K": 0.144, "250 K": 0.145, "300 K": 0.146, "400 K": 0.146, "500 K": 0.147, "600 K": 0.147}}, "notes_on_the_results": {"remarks": ["5 of the 6 melts showed Bragg peaks at first, and ended amorphous only when cooled again, faster."]}, "run_times": ["r²SCAN+rVV10 relaxation, perturbation theory and Allen–Feldman sums in our DFT code (100 atoms): 2,720 s on 16 vCPUs (AMD EPYC)."]}